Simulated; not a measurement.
{"formula": "La2MoO6", "space_group": "I4_1/acd", "property": "point defect", "of": {"defect": "O vacancy", "site": ["O", "16e", 0.2439, 0, 0.25]}, "method": {"name": "DD-RSH-CAM supercell at one k-point, with the atoms held where r²SCAN left them after a search in PBEsol, and corrected for its size", "program": "VASP 6.6.1, with our DFT code for the band gap and the permittivities, and pydefect 0.10.1 for the correction", "known_error": "Seven anion vacancies' levels were 0.2 eV from measured ones on average."}, "notes": ["The remaining notes are on the crystal's structure and ground state.", "In a wide-gap oxide of Ti, V, Nb, Ta, Mo or W, the gap in r²SCAN is typically 0 to 15% below the measured edge of absorption, by our tests."], "caution": "Some of these results are doubtful; see the notes after them.", "structure": {"origin_choice": 2, "cell": {"a": 5.8, "c": 32.116}, "sites": [["La", "16d", 0, 0.25, 0.0385], ["Mo", "8a", 0, 0.25, 0.375], ["O", "16e", 0.2439, 0, 0.25], ["O", "32g", 0.1667, 0.0816, 0.8398]], "relaxed_in": "r²SCAN", "starting_structure": "a calculated one from the Materials Project"}, "values": {"host_band_gap_eV": 5.14, "stable_charges": [2, 1, 0], "further_charges_may_be_stable": true, "transition_levels": [{"charges": "+2/+1", "above_valence_band_eV": 3.9, "below_conduction_band_eV": 1.24}, {"charges": "+1/0", "above_valence_band_eV": null, "below_conduction_band_eV": null}]}, "ground_state": {"method": "r²SCAN", "program": "our DFT code", "energy_above_hull_meV_per_atom": 0, "magnetic_order": "none"}, "notes_on_the_results": {"notes": ["Charges from +2 to 0 were calculated, in a supercell of 144 atoms whose images lie 11.6 Å apart. There, at one mean-value k-point, away from Γ, VASP relaxed six defect structures with PBEsol, and then, with r²SCAN, the best at each charge that the defect held. A relaxation stops, often at its first step in the second functional, once it is predicted to gain under 4 meV more in the first or 8 meV in the second, and that gain is counted. One that runs out of steps may have up to 50 meV left. The size correction (after Kumagai and Oba) uses a static permittivity of 13.6 to 15.5 by axis. Of two sites it is on the one that is lowest at a charge of +2, by 0.39 eV in PBEsol. Its other charges were started only there, and on another site its levels may differ.", "VASP then ran DD-RSH-CAM on two of the defect's structures and on the perfect cell, with the atoms held. Those are the states that were stable in r²SCAN or might become so, and the hybrid hasn't tested any other charge. The valence-band top is the perfect cell's highest level, moved by r²SCAN's step from its k-point to the true top, and the gap of 5.1 eV is DD-RSH-CAM's by our DFT code. DD-RSH-CAM's share of exact exchange falls from 100% at short range to 24% at long range, which is the inverse of the crystal's electronic permittivity, and is half way between at 0.3 Å. Where a band edge is made of d levels whose shell isn't full, DD-RSH-CAM's gap can be far too wide: by 1 to 3 eV in the monoxides from MnO to NiO (Liu et al., 2020, J. Phys.: Condens. Matter 32, 015502). In our tests it is 0.7 eV too wide in TiO₂, whose shell is empty, and in LiCoO₂, whose cobalt has no moment, it is 6.5 eV where HSE06 gives 4.2.", "As the Fermi level rises through the gap, the defect's charge goes from +2 to +1, then 0. (+2/+1) lies 3.90 eV above the valence-band top and 1.24 eV below the conduction-band bottom. (+1/0) isn't settled: at a charge of 0, a further electron may well be held like the one before it, but this method can't show by how much. It isn't known whether the defect can turn negative.", "Counting from the valence-band top, the study from r²SCAN's energies, in HSE06's gap of 4.0 eV, has (+2/+1) at 2.84 eV; (+1/0) not settled. That puts (+2/+1) 1.16 eV below HSE06's conduction-band bottom. That study's energy at a charge of +1 isn't plain r²SCAN's, whose self-interaction tends to spread a carrier. The trapped electron's energy is taken from its orbital, as calculated in the same structure without that carrier.", "At a charge of +2, its 4 nearest La (at first 2.37 to 2.42 Å away) move about 0.2 Å outwards. At a charge of +1, with one unpaired electron and 86% of the atoms' spin on one Mo, its 4 nearest La (at first 2.37 to 2.42 Å away) move about 0.2 Å outwards.", "At a charge of +1, DD-RSH-CAM leaves a force of 1.0 eV/Å, net of any in the perfect cell, on an atom, so that state might gain up to some tenths of an eV by relaxing. With self-interaction taken out, the study in r²SCAN traps an electron 1.16 eV from the conduction-band bottom, at a charge of +1. Methods can differ by half an eV or more on such a carrier, even on one structure."]}, "run_times": {"this_property": ["Our DFT code, r²SCAN DFPT permittivity and Born charges with their ground state (36 atoms, 25 k-points, further k-points of its own for the field's response): 27 s on 16 vCPUs (AMD EPYC).", "Our DFT code, RPA@r²SCAN dielectric matrix at one q-point with its ground state (36 atoms, 9 k-points, 2,254 empty bands, 100 eV screening cutoff): 6.6 min on 16 vCPUs (AMD EPYC).", "Our DFT code, DD-RSH-CAM single point (36 atoms, 25 k-points): 3.4 min on 16 vCPUs (AMD EPYC).", "Our DFT code, DD-RSH-CAM's screened stand-in single point with band energies (36 atoms, 25 k-points, bands at 3 k-points): 6.5 min on 16 vCPUs (AMD EPYC).", "Our DFT code, r²SCAN single point (36 atoms, 25 k-points): 23 s on 4 vCPUs (AMD EPYC).", "Our DFT code, HSE06 single point with band energies (36 atoms, 25 k-points, bands at 3 k-points): 5.9 min on 16 vCPUs (AMD EPYC).", "Our DFT code, r²SCAN single point with band energies (36 atoms, 49 k-points, bands at 4 k-points): 15 s on 16 vCPUs (AMD EPYC).", "Our DFT code, r²SCAN DFPT Γ-point phonons, permittivity and Born charges with their ground state (36 atoms, 25 k-points, further k-points of its own for the field's response): 2.3 min on 16 vCPUs (AMD EPYC).", "pydefect, finite-size charge corrections, 15 runs: 2 to 5 s each on 4 vCPUs, summing to 47 s.", "Its runs, timed or not, include those on the perfect crystal, and the semilocal search for the defect's structures."]}}